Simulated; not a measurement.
{"formula": "MgTiIrAl", "space_group": "F-43m", "property": "piezoelectric response", "method": {"name": "r²SCAN, from the Berry phases and stresses of strained cells, the Born charges and the vibrations at Γ, at 0 K", "program": "dft", "known_error": "In our tests of r²SCAN on three crystals like wurtzite, d₃₃ was 2 to 20% from the measured one, and a soft crystal's coefficients, or those whose electrons' and atoms' parts largely cancel, can be much further off."}, "notes": ["The coefficients are the independent ones of one domain, in Voigt's notation, with x along a and y in the plane of a and b. e is for a held strain, and d for a free crystal. Both change sign in the inverted crystal.", "The values leave out spin–orbit coupling.", "The remaining notes are on the crystal's structure and ground state.", "In an intermetallic compound, boride, carbide or silicide of a transition metal, the gap in r²SCAN can be too wide as well as too narrow."], "values": {"largest_longitudinal_e_C_per_m2": 0.3, "largest_longitudinal_d_pC_per_N": 1.2, "largest_shear_d_pC_per_N": 2.1, "size_of_hydrostatic_d_pC_per_N": 0.0, "largest_longitudinal_g_mV_m_per_N": 3.7, "largest_thickness_coupling_k2_percent": 0.1, "largest_shear_thickness_coupling_k2_percent": 0.2, "largest_clamped_film_e31f_C_per_m2": 0.26, "largest_harvesting_figure_GPa": 0.21, "e_C_per_m2": {"e14": -0.26}, "d_pC_per_N": {"d14": -2.1}, "elastic_constants_GPa": {"C11": 216, "C12": 133, "C44": 125}}, "structure": {"cell": {"a": 6.215}, "sites": [["Mg", "4a", 0, 0, 0], ["Ti", "4c", 0.25, 0.25, 0.25], ["Ir", "4b", 0.5, 0.5, 0.5], ["Al", "4d", 0.75, 0.75, 0.75]], "relaxed_in": "r²SCAN", "starting_structure": "a calculated one from the Open Quantum Materials Database"}, "ground_state": {"method": "r²SCAN", "program": "dft", "energy_above_hull_meV_per_atom": 7, "magnetic_order": "none"}, "notes_on_the_results": {"notes": ["The longitudinal e is largest in size along [111], at −0.30 C/m². Of that, −0.02 comes from the electrons with the atoms held, and −0.28 from the atoms' shifts, to which the vibration at 174 cm⁻¹ (33% Ir, 28% Mg, 26% Ti and 13% Al, by kinetic energy) gives −0.34.", "A plate's most nearly longitudinal thickness vibration has a coupling k² of up to 0.1%, with the plate's normal along [111]. Along it, the static permittivity with the cell held is 36.4, and the stiffness against stretching is 327 GPa. A shear thickness vibration's k² is up to 0.2%, with the normal along [110]. Its motion is along (x, y, z) = (0.00, 0.00, 1.00), with an e of 0.26 C/m² in size and a stiffness at zero field of 125 GPa. The static permittivity along that normal is 36.4.", "In a film that its substrate holds in the plane, the transverse coefficient e₃₁,f, which is the charge on its faces for a stretch in the plane, is up to 0.26 C/m² in size, with the film's normal along [001]. With that normal, e₃₁,f is −0.26 C/m² for a stretch along (x, y, z) = (0.71, 0.71, 0.00), against +0.26 for one across that. Of the −0.26, −0.02 comes from the electrons with the atoms held, and −0.24 from the atoms' shifts, to which the vibration at 174 cm⁻¹ (33% Ir, 28% Mg, 26% Ti and 13% Al, by kinetic energy) gives −0.30. The harvesting figure e₃₁,f²/ε is up to 0.21 GPa, with the normal along [001], where the film's relative permittivity is 36.4.", "In size, the largest longitudinal d is 1.2 pC/N, along [111]. The largest voltage coefficient g of a plate with electrodes on its faces, which is d over the free crystal's permittivity, both along its normal, is 3.7 mV m/N, along [111]. The largest shear coefficient of any cut is 2.1 pC/N in size, with the field along [001], and the shear in the plane normal to the field. The crystal isn't polar, so an equal pressure on all sides gives no polarisation."]}, "run_times": {"this_property": ["r²SCAN DFPT Γ-point phonons, permittivity and Born charges with their ground state (4 atoms, 7×7×7 k-mesh, further k-points of its own for the field's response): 17 s on 4 vCPUs (Intel Xeon).", "r²SCAN single point with Berry-phase polarisation, 3 runs (4 atoms, 8×8×8 k-mesh): 6 to 10 s each on 4 vCPUs (AMD EPYC), summing to 25 s.", "Together these used 2.8 vCPU-minutes."]}}